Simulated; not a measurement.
{"formula": "Ag3F2", "space_group": "I4/mmm", "property": "electric field gradients and quadrupole couplings", "method": {"name": "r²SCAN", "program": "dft", "known_error": "In our tests on 74 crystals, 83 quadrupole couplings of various elements lay typically 10% from the measured ones, and within 25% four times in five, though small ones can be far off."}, "notes": ["The gradients are for atoms at rest. Vzz is the tensor's principal value of largest size. A site's number counts its element's sites in the structure's order."], "caution": "Some of these results are doubtful; see the notes after them.", "values": {"sites": {"Ag1": {"Vzz_1e21_V_per_m2": -0.79, "asymmetry": 0.0, "Vzz_axis": "along c"}, "Ag2": {"Vzz_1e21_V_per_m2": -1.36, "asymmetry": 0.0, "Vzz_axis": "along c"}, "F": {"Vzz_1e21_V_per_m2": 0.99, "asymmetry": 0.0}}}, "structure": {"cell": {"a": 2.915, "c": 16.456}, "sites": [["Ag", "2a", 0, 0, 0], ["Ag", "4e", 0, 0, 0.1892], ["F", "4e", 0, 0, 0.4063]], "relaxed_in": "r²SCAN", "starting_structure": "a calculated one from the Alexandria database"}, "ground_state": {"method": "r²SCAN", "program": "dft", "energy_above_hull_meV_per_atom": 34, "magnetic_order": "none"}, "notes_on_the_results": {"notes": ["By Löwdin's projections, Ag1's d orbitals hold 9.95 electrons, and dxy + dx²−y² − (dxz + dyz)/2 − dz² is −0.01, with z along the axis of Vzz; Ag2's d orbitals hold 9.89 electrons, and dxy + dx²−y² − (dxz + dyz)/2 − dz² is 0.00, with z along the axis of Vzz. These counts move charge from anions to cations, so they compare only between sites with like neighbours, and to about 0.03 electron. A positive imbalance makes Vzz more positive, but uneven p orbitals, which aren't counted, often outweigh it.", "At F, a coarser mesh of k-points may change the gradient by up to a quarter, or by 0.04 × 10²¹ V/m² where it is small.", "The remaining notes are on the crystal's structure and ground state.", "The crystal's relaxation moved far from the starting structure.", "The crystal's relaxation began in space group C2/m with 5 atoms in the primitive cell, and ended within 0.03 Å of the higher symmetry of space group I4/mmm.", "Another structure of this formula, one from our own calculations in space group C2/m, lies 31 meV per atom below the crystal."]}, "run_times": {"this_property": ["r²SCAN single point with electric field gradients, 2 runs (5 atoms): 11 s (2,880 k-points) and 26 s (6,125 k-points) on 16 vCPUs (AMD EPYC).", "r²SCAN single point (5 atoms, 1,323 k-points): 27 s on 4 vCPUs (AMD EPYC).", "Together these used 12 vCPU-minutes."]}}